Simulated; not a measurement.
{"formula": "Ni4IrCu", "space_group": "C2/m", "property": "band gap", "method": {"name": "HSE06, without phonons or spin–orbit coupling", "program": "dft", "known_error": "In our tests HSE06 closed several narrow gaps, of up to 0.3 eV, and an optical one of 0.75 eV. A zero can also be false where the real crystal has a lower symmetry."}, "notes": ["The remaining notes are on the crystal's structure and ground state.", "r²SCAN can give a metal moments that are too large, or that the real one lacks, and can choose the wrong order."], "values": {"band_gap_eV": 0.0}, "structure": {"cell": {"a": 4.371, "b": 7.571, "c": 4.383, "beta": 109.49}, "sites": [["Ni", "4g", 0, 0.3328, 0], ["Ni", "4h", 0, 0.1679, 0.5], ["Ir", "2a", 0, 0, 0], ["Cu", "2d", 0, 0.5, 0.5]], "relaxed_in": "r²SCAN", "starting_structure": "a calculated one from the Alexandria database"}, "ground_state": {"method": "r²SCAN", "program": "dft", "energy_above_hull_meV_per_atom": 37, "band_gap_eV": 0.0, "band_gap_with_spin_orbit_eV": 0.0, "magnetic_order": "ferromagnetic"}, "notes_on_the_results": {"notes": ["Neither spin has a gap at the Fermi level in HSE06.", "HSE06's result is from a start with a U on the d or f orbitals (but none in the result), which ends 33 meV per atom below the usual start, with no atom moved."]}, "run_times": {"this_property": ["HSE06 single point with band energies, 2 runs (6 atoms, 6×6×6 k-mesh, bands at 11 k-points, spin-polarised): 22 to 41 s each on 16 vCPUs (AMD EPYC).", "HSE06 single point (6 atoms, 6×6×6 k-mesh, spin-polarised): 35 s on 16 vCPUs (AMD EPYC).", "Together these used 26 vCPU-minutes."]}}